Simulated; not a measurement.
{"formula": "CuScTe2", "space_group": "P3m1", "property": "band gap under pressure", "method": {"name": "r²SCAN+rVV10, from cells of slightly less and more volume with the shape and atoms relaxed, at 0 K", "program": "dft", "known_error": "In our tests of r²SCAN on nine mostly stiff crystals without moments, the gap's dE/d ln V was on average 1.0 eV from the measured one and its dE/dP 7 meV per GPa, though a soft crystal's error per GPa can be many times that."}, "notes": ["The remaining notes are on the crystal's structure and ground state.", "r²SCAN+rVV10 puts Cu's and Ag's filled d levels too high, so such a compound's gap is typically 0.6 to 1.1 eV too narrow, and can close.", "With spin–orbit coupling a gap in r²SCAN+rVV10 is usually too narrow, so it needn't be nearer the real one than the gap without."], "caution": "Some of these results are doubtful; see the notes after them.", "structure": {"cell": {"a": 4.19, "c": 6.726}, "sites": [["Cu", "1a", 0, 0, 0], ["Sc", "1b", "1/3", "2/3", 0.3848], ["Te", "1a", 0, 0, 0.62], ["Te", "1c", "2/3", "1/3", 0.1218]], "relaxed_in": "r²SCAN+rVV10", "starting_structure": "a calculated one from the Open Quantum Materials Database"}, "values": {"gap_slope_with_pressure_meV_per_GPa": -36.5, "gap_slope_with_log_volume_eV": 2.28, "least_direct_gap_slope_with_log_volume_eV": 1.04, "hydrostatic_bulk_modulus_GPa": 62.4}, "ground_state": {"method": "r²SCAN+rVV10", "program": "dft", "energy_above_hull_meV_per_atom": 36, "band_gap_eV": 0.38, "band_gap_with_spin_orbit_eV": 0.15, "magnetic_order": "none"}, "notes_on_the_results": {"notes": ["With 1% less and more volume (steps of 0.01 in ln V), and the shape and atoms relaxed, the pressure changes by +0.64 and −0.61 GPa, which is a bulk modulus of 62.4 GPa. Each 1% of volume changes a by 0.31% and c by 0.37%.", "The r²SCAN+rVV10 gap changes by −23 meV when squeezed and by +23 meV when stretched, so dE/d ln V is 2.28 eV and dE/dP is −36.5 meV per GPa.", "The least direct gap changes by −11 meV when squeezed and by +10 meV when stretched, so its dE/d ln V is 1.04 eV and its dE/dP is −16.7 meV per GPa.", "Spin–orbit coupling more than halves the gap in r²SCAN+rVV10, so these values, which leave it out, may be far off.", "The remaining notes are on the crystal's structure and ground state.", "Another structure of this formula, one built by analogy with a form of AgScS₂, in space group R3m, lies 28 meV per atom below the crystal."]}, "run_times": {"this_property": ["r²SCAN+rVV10 relaxation in a fixed cell, 5 runs (4 atoms, 450 k-points): from 9 s (1 step) to 15 s (3 steps) on 4 vCPUs (AMD EPYC), summing to 58 s.", "r²SCAN+rVV10 single point with band energies, 3 runs (4 atoms, 288 k-points, bands at 47 k-points): 14 to 15 s each on 4 vCPUs (Intel Xeon), summing to 43 s.", "Together these used 6.7 vCPU-minutes."]}}